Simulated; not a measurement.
{"formula": "Ti2Ni2AlBi", "space_group": "I-42d", "property": "point defect", "of": {"defect": "Bi vacancy"}, "method": {"name": "r²SCAN supercell at one k-point, searched from several starting structures in PBEsol, corrected for its size, and set against HSE06's band edges", "program": "VASP 6.6.1, with our DFT code for the band edges and the permittivity, and pydefect 0.10.1 for the correction"}, "notes": ["The remaining notes are on the crystal's structure and ground state.", "Without spin–orbit coupling, the gap in r²SCAN of a compound of Pb, Bi or Po can be far wider than the real one, as it is in PbTe and Bi₂Te₃."], "caution": "Some of these results are doubtful; see the notes after them.", "structure": {"cell": {"a": 5.872, "c": 11.739}, "sites": [["Ti", "8c", 0, 0, 0.2409], ["Ni", "8d", 0.2318, 0.25, 0.125], ["Al", "4a", 0, 0, 0], ["Bi", "4b", 0, 0, 0.5]], "relaxed_in": "r²SCAN", "starting_structure": "a calculated one from the Open Quantum Materials Database"}, "values": {"host_band_gap_eV": 0.66, "stable_charges": [1, 0], "transition_levels": [{"charges": "+1/0", "above_valence_band_eV": 0.46, "below_conduction_band_eV": 0.2}], "formation_energy_with_fermi_level_at_valence_band_top_eV": {"+1": 3.64, "0": 4.1, "-3": 6.28}, "formation_energy_with_fermi_level_in_mid_gap_eV": 3.97, "growth_for_these_energies": {"favours_the_defect": "most", "chemical_potentials_from_elements_at_0_K_eV": {"Bi": -0.05}, "in_equilibrium_with": ["the phases into which the crystal would decompose, in its place", "solid Ti₅Bi₄ from Alexandria", "solid Ti₈Bi₉ from the Materials Project"]}, "unpaired_electrons": {"+1": 0, "0": 1}, "capture_of_a_carrier": {"charge_before": 0, "captures": "hole", "zero_phonon_line_eV": 0.46, "relaxation_energy_eV": 0.06, "mean_phonon_energy_meV": null, "huang_rhys_factor": null, "classical_barrier_to_nonradiative_capture_eV": null, "emission_peak_if_radiative_eV": 0.4, "emission_width_at_300_K_eV": 0.13}}, "ground_state": {"method": "r²SCAN", "program": "our DFT code", "energy_above_hull_meV_per_atom": 49, "magnetic_order": "none"}, "notes_on_the_results": {"notes": ["Charges from +3 to −3 were calculated, in a supercell of 60 atoms whose images lie 11.0 Å apart. There, at one mean-value k-point, away from Γ, VASP relaxed 17 defect structures with PBEsol, and then, with r²SCAN, the best at each charge that the defect held. A relaxation stops, often at its first step in the second functional, once it is predicted to gain under 4 meV more in the first or 8 meV in the second, and that gain is counted. One that runs out of steps may have up to 50 meV left. The size correction (after Kumagai and Oba) uses a static permittivity of 30.", "Aligned by the mean electrostatic potential, HSE06's valence-band top lies 0.15 eV below r²SCAN's, and its conduction-band bottom 0.07 eV below r²SCAN's, whose gap is 0.58 eV with the supercell's settings. These values leave out spin–orbit coupling, which hardly changes the ground state's gap. Unless it is said below, a deep level stays put while those edges move, so its depth changes by that edge's shift.", "No negative state was found to be stable in the gap (though the crossing (0/−3) lies only 0.07 eV inside the conduction band).", "At a charge of +1, its 4 nearest Ni (at first 2.61 Å away) move about 0.1 Å inwards, and its 6 nearest Ti (at first 2.94 to 3.04 Å away) move by under 0.05 Å on average. At a charge of 0, with one unpaired electron and 75% of the atoms' spin on six Ti, its 4 nearest Ni (at first 2.61 Å away) move about 0.05 Å inwards, and its 6 nearest Ti (at first 2.94 to 3.04 Å away) move about 0.05 Å inwards.", "These energies put the crystal 49 meV per atom above its competing phases of other formulas, so it is taken as level with them, which narrows the chemical potentials' range or fixes them.", "At a charge of 0 the defect can capture a hole from the valence-band top, which frees 0.46 eV. The atoms then move, by 1.3 amu^½ Å in mass-weighted distance, and give 0.06 eV to phonons, so the emission peaks at 0.40 eV. They relax too little within the cell for the phonons' energy to be told from noise, but by a classical estimate the band is 0.13 eV wide at half its height at 300 K. As it came, that energy is 24 meV, for a Huang–Rhys factor of 2.5, which is only for information. The two states' parabolas cross 0.66 eV up, which is the classical barrier to capture without light. Any error in HSE06's gap passes into these energies. With so little relaxation the barrier can't be told from noise either. In our tests in GaN, this method's emission peaks were 0.15 to 0.9 eV too low.", "These further numbers aren't settled. A state at a charge of −1 isn't counted, since a carrier is too loosely held for this method to be trusted on its energy. If it is counted, then by r²SCAN's own states, at +1, 0, −1, −2 and −3, (0/−1) lies 0.13 eV below the conduction-band bottom. A carrier in a wide orbital is counted from its band edge there, and moves with it from r²SCAN to HSE06. The energy of so spread an electron depends on the cell. At its one k-point, the perfect crystal's lowest empty level lies 0.13 eV above the conduction-band bottom.", "At a charge of −3, where it isn't stable, the last carriers may be the band's own, which only so small a cell holds near the defect."], "on_the_method": {"known_error": "This sort of defect wasn't checked systematically, but donors' levels deeper than 0.1 eV were 0.4 eV from measured ones on average, and anion vacancies' 0.6 eV; formation energies were 0.5 eV off for Schottky and Frenkel pairs, nearly all in halides, and a like calculation of neutral oxygen vacancies was 0.8 eV off."}}, "run_times": {"this_property": ["Our DFT code, r²SCAN single point (12 atoms, 75 k-points): 6 s on 4 vCPUs (AMD EPYC).", "Our DFT code, HSE06 single point with band energies (12 atoms, 75 k-points, bands at 3 k-points): 64 s on 16 vCPUs (AMD EPYC).", "Our DFT code, r²SCAN single point with band energies (12 atoms, 5×5×5 k-mesh, bands at 4 k-points): 17 s on 4 vCPUs (Intel Xeon).", "Our DFT code, r²SCAN DFPT Γ-point phonons, permittivity and Born charges with their ground state (12 atoms, 200 k-points, further k-points of its own for the field's response): 92 s on 16 vCPUs (AMD EPYC).", "pydefect, finite-size charge corrections, 23 runs: 2 to 3 s each on 4 vCPUs, summing to 49 s.", "Its runs, timed or not, include those on the perfect crystal, and any on an element, but not those behind its hull of competing phases."]}}